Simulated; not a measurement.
{"material": "amorphous As₅₀Te₄₀Se₁₀", "nominal_atomic_percent": {"As": 50.0, "Se": 10.0, "Te": 40.0}, "how_its_cells_were_made": "A learned potential (a NEP) cooled 6 melts of about 100 atoms (starting temperature 1200 K) at 0.7 K/ps, under 0.3 GPa, and another, PET-MAD, annealed them. VASP, in r²SCAN+rVV10 without spin, then relaxed each glass's atoms and volume at 0 K. The melts were cooled under a load, which was chosen to bring six trial glasses near their measured densities. So fast a quench leaves more disorder than a real glass has, and the composition may really crystallise or unmix.", "cell": "Number 5 of 6. One cell's values scatter about the glass's.", "atoms_in_the_cell": {"As": 50, "Se": 10, "Te": 40}, "structure": {"method": "A learned potential's quench, last relaxed in r²SCAN+rVV10 by our DFT code.", "cubic_cell_side_angstrom": 14.491, "positions_angstrom": {"As": [[1.95, 1.64, 5.61], [7.58, 9.49, 7.3], [2.79, 3.86, 13.83], [11.14, 11.09, 1.17], [5.51, 8.81, 13.78], [12.94, 1.69, 6.52], [10.77, 10.08, 3.37], [9.0, 1.64, 4.17], [0.53, 6.95, 0.96], [0.17, 8.54, 2.87], [12.42, 10.92, 9.65], [3.32, 8.94, 0.51], [1.41, 8.3, 13.53], [0.57, 0.17, 12.34], [8.53, 3.05, 11.84], [10.66, 3.87, 6.31], [12.42, 7.41, 3.03], [8.72, 8.19, 1.71], [11.2, 5.85, 0.32], [9.68, 3.63, 8.58], [7.97, 8.46, 5.04], [5.72, 12.56, 6.55], [5.23, 13.43, 11.02], [5.67, 0.26, 5.27], [4.73, 11.15, 4.69], [3.3, 9.56, 8.35], [13.44, 5.16, 3.62], [13.02, 9.41, 6.3], [11.26, 5.39, 12.41], [1.56, 12.4, 11.73], [11.45, 7.77, 5.27], [11.19, 10.62, 7.5], [8.1, 11.81, 6.5], [11.08, 2.97, 12.12], [8.73, 6.09, 0.43], [8.05, 3.01, 1.25], [3.21, 3.28, 10.21], [4.44, 3.06, 3.36], [7.57, 1.58, 6.22], [8.18, 13.28, 12.59], [9.55, 13.0, 1.33], [1.19, 11.84, 0.76], [1.31, 9.52, 9.82], [9.69, 9.55, 14.34], [11.77, 12.66, 12.69], [5.22, 4.41, 7.22], [6.68, 3.73, 5.36], [11.61, 3.41, 3.32], [10.17, 14.25, 13.74], [5.69, 6.83, 7.29]], "Se": [[0.1, 11.24, 8.62], [8.32, 7.02, 12.76], [9.71, 8.92, 8.34], [13.13, 1.69, 4.12], [7.43, 1.89, 13.67], [1.01, 2.59, 9.49], [7.39, 1.05, 2.49], [11.76, 8.16, 14.21], [6.33, 8.55, 1.59], [11.75, 3.49, 9.77]], "Te": [[3.09, 6.4, 1.22], [12.77, 11.31, 4.45], [10.9, 0.01, 7.03], [9.76, 11.62, 11.27], [4.86, 9.17, 10.46], [3.3, 12.32, 13.69], [3.16, 1.62, 1.58], [2.25, 11.6, 5.42], [5.51, 7.55, 4.77], [12.77, 5.59, 6.2], [10.26, 13.84, 4.46], [8.52, 5.88, 9.24], [3.17, 6.95, 8.05], [5.79, 6.39, 12.68], [14.25, 14.02, 0.29], [12.82, 14.31, 10.95], [3.66, 1.81, 12.32], [0.19, 3.46, 14.33], [7.47, 11.79, 0.31], [14.29, 10.38, 13.59], [4.65, 12.74, 2.57], [3.01, 13.21, 9.65], [6.6, 0.32, 9.19], [6.54, 11.27, 10.16], [1.28, 3.76, 7.18], [0.29, 14.3, 6.62], [14.43, 7.4, 8.99], [11.4, 2.36, 0.99], [8.06, 10.98, 3.99], [8.81, 5.35, 5.24], [6.35, 4.22, 9.6], [8.98, 0.81, 10.49], [1.52, 7.42, 4.82], [12.55, 8.49, 10.68], [4.04, 1.17, 7.12], [2.29, 13.91, 3.48], [5.88, 4.57, 1.82], [2.09, 4.66, 3.96], [2.75, 5.48, 11.67], [13.86, 5.19, 12.27]]}}, "density": {"method": "The volume that VASP's r²SCAN+rVV10 gave after the learned potential's quench.", "known_error": "It was about 4% under the measured density in 32 chalcogenide glasses and films.", "g_per_cm3": 5.26}, "thermal_conductivity": {"method": "Calculated by the harmonic theory of Allen and Feldman, in r²SCAN+rVV10 without spin, by our plane-wave PAW DFT code. That relaxed the cell's atoms again at its volume, to 0.003 eV/Å, and found its force constants by perturbation theory, at 300 eV and Γ. They were interpolated to 4×4×4 wavevectors, with the long-ranged forces of the Born charges. A mode's diffusivity sums its couplings to the others by the heat flux, and we gave that sum's delta function a Gaussian's standard deviation of 0.33 meV, which is four spacings of the lower half of the modes. The modes have Bose–Einstein statistics, and the structure is frozen at every temperature. Anharmonicity, the long free paths of sound waves, any electrons' heat and a film's interfaces are left out.", "known_error": "It usually reads low, and it failed its check on changes. For about 35 chalcogenide glasses and films at room temperature, it gave a median of about 0.75 of the measured value, and 0.6 to 1.15 for eight in ten. Most bulk selenides read about 0.7, as did Ge₂Sb₂Te₅, the best-measured film, while one laboratory's films and two Te-rich glasses mostly read high. It followed the changes among bulk Ge–Ga–Se glasses, but among like tellurides it did worse than assuming none. Other temperatures are unchecked, and many such glasses soften or crystallise below 600 K.", "at_300_k_w_per_m_k": 0.145, "along_x_y_and_z_at_300_k_w_per_m_k": [0.159, 0.146, 0.129], "by_temperature_w_per_m_k": {"100 K": 0.134, "150 K": 0.14, "200 K": 0.143, "250 K": 0.144, "300 K": 0.145, "400 K": 0.145, "500 K": 0.146, "600 K": 0.146}}, "dielectric_response": {"method": "Perturbation theory in r²SCAN+rVV10 by our DFT code, on one shifted k-point, with the ions' part from the harmonic modes at Γ. One soft mode can dominate that part in a cell.", "known_error": "These weren't checked against measurements, and defect levels in a quenched cell's gap can inflate them. In 99 chalcogenide cells the electronic constant was a median 6% above that of a method in VASP, and the static one 9%. In this cell, the program warned that the k-points may be too few for this response.", "electronic_dielectric_constant": 17.2, "static_dielectric_constant": 27.6, "mean_born_charges_e": {"As": 0.92, "Se": -1.52, "Te": -0.77}}, "run_times": ["r²SCAN+rVV10 relaxation, perturbation theory with a field and Allen–Feldman sums in our DFT code (100 atoms): 1,281 s on 16 vCPUs (AMD EPYC)."]}